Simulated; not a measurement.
{"formula": "TbAgTe2", "space_group": "P-42_1m", "property": "Bader charges", "method": {"name": "r²SCAN+rVV10, with Bader's analysis of the density", "program": "our DFT code", "known_error": "In our tests on ten compounds of lanthanides with 4f in the core, our DFT code's charge on the lanthanide was 0.03 to 0.08 e higher than VASP's, and no other element's differed by more."}, "notes": ["A Bader charge is not an oxidation state: in a salt it's usually smaller, and in an alloy it also counts how the atoms share the space.", "Our own script averages the atoms' charges, and gives any maximum of the density on a bond between two like atoms of a non-metal or metalloid to those atoms.", "The values leave out spin–orbit coupling.", "The remaining notes are on the crystal's structure and ground state.", "Tb is calculated as trivalent, with its 4f electrons held in the core, so their moment and levels are left out. Its PAW file is pslibrary's, regenerated with an added f projector that was set by agreement with VASP.", "r²SCAN+rVV10 puts Cu's and Ag's filled d levels too high, so such a compound's gap is typically 0.6 to 1.1 eV too narrow, and can close.", "The ground state's values with spin–orbit coupling are our DFT code's without it, plus the changes that VASP finds in r²SCAN, since our DFT code can't add it with our PAW files that hold 4f electrons in the core."], "structure": {"cell": {"a": 7.106, "c": 4.643}, "sites": [["Ag", "2a", 0, 0, 0], ["Tb", "2c", 0, 0.5, 0.1949], ["Te", "4e", 0.2031, 0.7031, 0.7099]], "relaxed_in": "r²SCAN+rVV10", "starting_structure": "a calculated one from the Materials Project"}, "values": {"mean_charges_e": {"Ag": 0.12, "Tb": 1.76, "Te": -0.94}, "mean_basin_volumes_Å3": {"Ag": 23.3, "Tb": 17.9, "Te": 38.0}}, "ground_state": {"method": "r²SCAN+rVV10", "program": "our DFT code", "energy_above_hull_meV_per_atom": 0, "magnetic_order_without_4f_moments": "none"}, "run_times": {"this_property": ["Our DFT code, r²SCAN+rVV10 single point with Bader charges (8 atoms, 160 k-points): 25 s on 4 vCPUs (AMD EPYC)."]}}